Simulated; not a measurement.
{"title": "The residual resistivity of CoSi2 (fluorite) with H between the sites, 5.8 for each 100 of all its sites", "composition, at.%": {"Co": 31.5, "Si": 63.0, "H": 5.5}, "the perfect crystal": "CoSi2 (fluorite), Fm-3m (225)", "series": ["The residual resistivity of CoSi2 (fluorite) with H between the sites", "The residual resistivity of CoSi2 (fluorite) with defects, about 6 for each 100 of all the crystal's sites", "The residual resistivity of conductors with H between the sites, about 6 for each 100 of all the crystal's sites"], "method": "The Kubo–Greenwood formula, summed by our own script on the levels and velocities of plane-wave PAW DFT in VASP 6.6.1, in r²SCAN, PBEsol and LDA, all on structures that PBEsol relaxed at 400 eV on 2×2×2 k-points. Each method has one self-consistent run on each cell, on 8 other inequivalent k-points, at 400 eV, with a Gaussian smearing of 0.1 eV and the PBE PAW datasets H, Si and Co. These cells have no spin, since PBEsol, begun with parallel moments, had kept none over 0.15 μB by the end of its relaxation, though its iterations can lose weak ones. A periodic cell conducts perfectly by itself, so each one's conductivity, as a mean over directions, was summed with an added scattering rate η of 0.1 to 0.5 eV (a Lorentzian's half width), and fitted to 1/(ρ + aη) + cη. The result is the cells' mean ρ, and the extrapolation is our own. The atoms are at rest, so it leaves out phonons, as well as grain boundaries, surfaces, spin–orbit coupling and localisation beyond the cell.", "structures found by": "Three supercells of different shapes each had 69 Co and 138 Si sites. In each, 12 H atoms were put at random, but at least 2.1 Å apart, on images of one place. That place is the lowest that the learned potential PET-MAD found for a lone one, by relaxing it from 5 holes and points between neighbours. Each cell was shaken and relaxed on PET-MAD, and PBEsol then relaxed its atoms and its cell. The disorder is frozen in, and wasn't annealed. We didn't calculate whether the crystal would hold so much, or would hold it in this form, so a real film may instead have other defects, clusters or a second phase.", "our tests": "We compared about 680 of our results with about 3 defects for each 100 sites, in PBEsol, with the dilute limit by another method and program, which they needn't match exactly. In hosts with ample carriers, about 530 defects with no spin gave a median of 0.99 times that limit, with four fifths between 0.78 and 1.22 times, and all between 0.3 and 2.5. Another 70 weak scatterers, whose limit is under 5 µΩ·cm, gave 0.8 to 2.3 times, and 34 that were run with spin 0.2 to 1.9. In semimetals and other hosts with few carriers, 46 gave 0.1 to 3.3 times. That leaves out the cases that we call unresolved and ten whose guests lay in another place, and no larger amount was compared. The functionals share these errors, so their spread is no bound on them.", "lab check": "This method narrowly passed its lab check on crystals. r²SCAN (or PBEsol, for three with moments) was off by a factor of 1.32 on average, where our limit for passing is 1.35, against the measured residual resistivities of 21 crystals with 2 to 26% of vacancies or solutes. It gave 0.6 to 1.3 times the measured value, but 3.5 times for one nitride whose perfect crystal is unstable. It put in the right order all ten pairs that differ only in amount, and whose measured values differ by over 20%. None had interstitials or exchanged atoms, and none was of NiAl, TiN, Ru, Mo, Rh or Ir.", "doubts": ["Some of these results are doubtful; see the notes after them."], "results": {"r²SCAN": {"the residual resistivity, in µΩ·cm": 7.5, "the same from each cell alone, µΩ·cm": [7.5, 7.2, 7.9], "the same from η of 0.2 to 0.6 eV, µΩ·cm": 9.3, "the same for the perfect crystal, which should give zero, µΩ·cm": 0.3, "states at the Fermi level, per eV and atom": 0.26, "the perfect crystal's states there": 0.31}, "PBEsol": {"the residual resistivity, in µΩ·cm": 7.5, "the same from each cell alone, µΩ·cm": [7.4, 7.5, 7.6], "the same from η of 0.2 to 0.6 eV, µΩ·cm": 9.4, "the same for the perfect crystal, which should give zero, µΩ·cm": 0.4, "states at the Fermi level, per eV and atom": 0.27, "the perfect crystal's states there": 0.34}, "LDA": {"the residual resistivity, in µΩ·cm": 7.4, "the same from each cell alone, µΩ·cm": [7.2, 7.5, 7.6], "the same from η of 0.2 to 0.6 eV, µΩ·cm": 9.2, "the same for the perfect crystal, which should give zero, µΩ·cm": 0.4, "states at the Fermi level, per eV and atom": 0.27, "the perfect crystal's states there": 0.34}}, "the methods' range, as % of their mean": 1, "the resistivity over the number of defects for each 100 of all the sites, µΩ·cm": {"r²SCAN": 1.3, "PBEsol": 1.3, "LDA": 1.3}, "each element's rough share of the states at the Fermi level within the atoms' spheres, in r²SCAN, %": {"Co": 78, "Si": 22, "H": 0}, "the relaxed cells, in PBEsol": {"density, g/cm³": 5.05, "the perfect crystal's density, g/cm³": 5.09, "swelling over the perfect crystal with as many sites, % by volume (unsure by 0.5 points or more)": 1.0, "a guest's mean number of host atoms within 1.25 times its distance from the second nearest": {"Si": 4.0, "Co": 1.0}, "the largest principal strain of any cell against the perfect crystal, at equal volumes, % (unsure by up to 2 points)": 0.9, "rms move of the atoms from their sites, Å": 0.07, "shortest and typical distance from an atom of the first element to the nearest of the second, Å": {"H–H": [2.19, 3.38], "H–Co": [1.47, 1.47], "H–Si": [1.87, 1.95], "Co–Co": [3.61, 3.71], "Co–Si": [2.23, 2.29], "Si–Si": [2.54, 2.61]}}, "the first cell": {"vectors, Å": [[5.323, -8.041, 8.035], [-10.609, -8.019, -2.682], [7.924, -8.006, -10.637]], "atoms, Å": [["H", -1.57, -16.08, 0.03], ["H", -0.09, -8.07, -4.24], ["H", 3.73, -13.42, -7.89], ["H", -1.05, -18.73, -5.3], ["H", 2.71, -6.91, -2.61], ["H", 6.35, -16.08, -2.68], ["H", 5.24, -13.31, -1.04], ["H", -2.66, -10.71, 1.1], ["H", 1.58, -8.01, 2.68], ["H", 7.9, -17.63, -2.69], ["H", 7.97, -9.12, -7.92], ["H", 5.35, -10.73, -9.1], ["Si", 1.3, -14.71, -9.31], ["Si", 3.95, -11.95, -6.54], ["Si", 3.85, -12.02, -9.36], ["Si", 6.54, -9.31, -6.56], ["Si", 6.61, -9.23, -9.38], ["Si", -1.34, -14.68, -9.33], ["Si", 1.32, -17.37, -6.63], ["Si", 3.98, -14.71, -3.92], ["Si", 3.94, -14.77, -6.56], ["Si", 6.63, -12.0, -3.91], ["Si", 6.59, -12.0, -6.64], ["Si", -1.32, -17.28, -6.69], ["Si", -1.27, -17.36, -9.25], ["Si", 1.32, -14.67, -6.63], ["Si", 3.95, -17.4, -3.97], ["Si", 6.66, -14.74, -1.19], ["Si", 6.58, -14.65, -4.02], ["Si", 9.31, -12.11, -1.22], ["Si", 9.29, -12.11, -4.02], ["Si", 1.31, -17.39, -3.98], ["Si", 6.52, -17.49, -1.14], ["Si", 3.96, -6.66, -6.64], ["Si", 9.26, -14.74, -1.29], ["Si", 1.34, -20.06, -1.3], ["Si", 1.32, -20.08, -3.98], ["Si", 3.94, -17.4, -1.29], ["Si", -1.36, -12.04, -9.31], ["Si", 1.3, -9.34, -6.6], ["Si", -1.33, -14.68, -6.64], ["Si", 1.32, -12.02, -3.96], ["Si", 1.32, -12.05, -6.61], ["Si", 3.99, -9.32, -3.95], ["Si", 3.96, -9.35, -6.61], ["Si", -3.96, -14.68, -6.65], ["Si", -3.98, -14.69, -9.33], ["Si", -1.35, -12.01, -6.65], ["Si", 1.33, -14.71, -3.96], ["Si", 3.9, -11.96, -1.27], ["Si", 3.99, -12.04, -3.91], ["Si", 6.66, -9.34, -1.3], ["Si", 6.67, -9.35, -3.94], ["Si", -1.33, -14.69, -3.98], ["Si", 1.31, -17.4, -1.29], ["Si", 3.94, -14.71, 1.39], ["Si", 3.91, -14.8, -1.27], ["Si", 6.62, -12.03, 1.37], ["Si", 6.73, -11.95, -1.27], ["Si", -1.35, -17.47, -1.35], ["Si", -1.29, -17.3, -3.91], ["Si", 1.28, -14.73, -1.3], ["Si", 6.63, -14.72, 1.4], ["Si", -6.64, -12.05, -6.66], ["Si", 9.3, -12.06, 1.4], ["Si", -4.03, -9.35, -6.66], ["Si", -3.97, -12.04, -6.65], ["Si", -1.44, -9.43, -4.01], ["Si", -1.36, -9.37, -6.63], ["Si", 1.3, -6.6, -4.07], ["Si", -1.33, -12.04, -3.97], ["Si", 1.31, -9.33, -1.35], ["Si", 1.38, -9.41, -3.99], ["Si", 4.07, -6.69, -1.23], ["Si", 4.07, -6.7, -4.04], ["Si", -3.98, -12.04, -3.97], ["Si", -1.33, -14.64, -1.36], ["Si", 1.33, -12.04, 1.35], ["Si", 1.32, -12.05, -1.32], ["Si", 3.98, -9.35, 1.35], ["Si", 4.0, -9.33, -1.3], ["Si", -3.97, -14.71, -1.29], ["Si", -3.95, -14.7, -3.96], ["Si", -1.34, -12.03, -1.31], ["Si", 1.31, -14.74, 1.36], ["Si", 3.97, -12.02, 4.03], ["Si", 3.98, -12.04, 1.34], ["Si", 6.63, -9.37, 4.03], ["Si", 6.65, -9.37, 1.39], ["Si", -1.33, -14.67, 1.43], ["Si", 1.32, -4.02, -3.98], ["Si", -6.63, -9.36, -4.0], ["Si", -1.33, -17.49, 1.44], ["Si", -4.01, -6.67, -3.98], ["Si", -4.0, -9.38, -3.98], ["Si", -1.35, -6.67, -1.36], ["Si", -1.43, -6.6, -4.02], ["Si", 1.33, -4.01, -1.34], ["Si", -3.97, -12.05, -1.29], ["Si", -1.24, -9.28, 1.31], ["Si", -1.32, -9.36, -1.35], ["Si", 1.34, -6.59, 1.28], ["Si", 1.24, -6.71, -1.29], ["Si", -6.63, -12.03, -1.33], ["Si", -6.62, -12.08, -3.99], ["Si", -3.99, -9.35, -1.32], ["Si", -1.23, -12.1, 1.33], ["Si", 1.34, -9.43, 4.05], ["Si", 1.37, -9.43, 1.28], ["Si", 3.97, -6.69, 4.02], ["Si", 3.98, -6.69, 1.38], ["Si", -4.04, -12.1, 1.34], ["Si", -1.3, -14.73, 4.04], ["Si", -4.0, -3.99, -1.34], ["Si", 1.35, -12.06, 4.01], ["Si", 4.01, -9.37, 6.68], ["Si", 3.99, -9.38, 4.03], ["Si", -3.96, -14.71, 4.0], ["Si", -3.96, -14.74, 1.36], ["Si", -1.33, -12.04, 3.99], ["Si", -9.27, -9.38, -4.03], ["Si", -6.65, -6.68, -1.36], ["Si", -6.61, -9.38, -1.34], ["Si", 3.93, -14.74, -9.39], ["Si", -3.98, -6.69, -1.35], ["Si", -1.27, -4.06, 1.36], ["Si", -1.34, -3.99, -1.33], ["Si", -9.21, -9.34, -1.44], ["Si", -4.02, -9.3, 1.32], ["Si", 6.6, -14.69, -6.66], ["Si", -1.32, -6.68, 1.34], ["Si", 9.24, -11.98, -6.64], ["Si", 1.34, -3.99, 1.33], ["Si", 1.3, -17.36, -9.3], ["Si", -3.95, -12.04, 3.98], ["Si", 6.5, -17.49, -4.1], ["Si", -1.29, -9.37, 3.96], ["Si", 9.22, -14.73, -3.95], ["Si", 1.36, -6.61, 4.09], ["Si", 1.29, -20.07, -6.63], ["Si", -6.63, -12.05, 1.35], ["Si", 3.95, -17.39, -6.66], ["Si", 6.6, -20.08, -3.96], ["Si", 3.91, -9.28, -9.22], ["Si", 9.31, -17.41, -4.01], ["Si", 11.93, -14.7, -1.29], ["Si", 11.92, -14.72, -3.95], ["Si", 3.95, -20.05, -3.97], ["Si", -1.34, -14.69, -12.0], ["Si", 1.28, -12.03, -9.31], ["Co", -0.02, -16.04, -10.66], ["Co", 2.6, -13.36, -10.67], ["Co", 5.25, -10.65, -10.57], ["Co", -0.01, -18.72, -7.96], ["Co", 2.62, -16.02, -7.96], ["Co", 5.2, -13.35, -7.98], ["Co", 7.91, -10.59, -7.98], ["Co", 2.63, -18.73, -5.32], ["Co", 5.29, -16.05, -5.32], ["Co", 7.89, -13.34, -5.31], ["Co", 5.27, -18.74, -2.62], ["Co", 7.83, -16.15, -2.64], ["Co", 10.56, -13.42, -2.63], ["Co", -2.67, -13.36, -10.67], ["Co", -2.67, -16.02, -7.99], ["Co", -0.01, -13.36, -7.97], ["Co", 2.63, -10.69, -7.94], ["Co", 5.27, -8.0, -7.97], ["Co", 0.0, -16.02, -5.31], ["Co", 2.67, -13.36, -5.26], ["Co", 5.31, -10.68, -5.23], ["Co", 0.01, -18.74, -2.64], ["Co", 2.63, -16.07, -2.63], ["Co", 5.33, -13.37, -2.51], ["Co", 8.09, -10.68, -2.62], ["Co", 5.28, -16.06, 0.09], ["Co", 7.96, -13.39, 0.07], ["Co", -5.29, -13.35, -8.0], ["Co", -2.69, -10.68, -7.98], ["Co", -2.65, -13.36, -5.31], ["Co", -0.02, -10.7, -5.3], ["Co", 2.65, -8.0, -5.3], ["Co", -2.65, -16.03, -2.62], ["Co", 0.01, -13.36, -2.65], ["Co", 2.66, -10.67, -2.63], ["Co", 5.35, -8.01, -2.63], ["Co", -0.1, -16.07, 0.03], ["Co", 2.62, -13.4, 0.02], ["Co", 5.32, -10.68, 0.02], ["Co", 5.28, -13.35, 2.69], ["Co", 7.96, -10.74, 2.73], ["Co", -5.31, -10.73, -5.31], ["Co", -2.71, -8.02, -5.32], ["Co", -5.28, -13.37, -2.61], ["Co", -2.68, -10.71, -2.62], ["Co", -0.03, -8.0, -2.77], ["Co", 2.66, -5.44, -2.64], ["Co", -2.64, -13.38, 0.04], ["Co", 0.01, -10.69, -0.01], ["Co", 2.64, -8.01, 0.0], ["Co", -2.63, -16.07, 2.7], ["Co", 0.03, -13.39, 2.71], ["Co", 2.66, -10.7, 2.68], ["Co", 5.3, -8.03, 2.7], ["Co", 5.32, -10.72, 5.37], ["Co", -7.94, -10.72, -2.7], ["Co", -5.31, -8.03, -2.66], ["Co", -2.68, -5.31, -2.64], ["Co", -5.31, -10.7, 0.02], ["Co", -2.62, -8.02, -0.01], ["Co", -0.02, -5.33, -0.01], ["Co", -5.31, -13.4, 2.68], ["Co", -2.62, -10.69, 2.57], ["Co", 0.11, -7.99, 2.68], ["Co", 2.64, -5.32, 2.69], ["Co", -2.64, -13.37, 5.32], ["Co", 0.0, -10.73, 5.33], ["Co", 2.65, -8.04, 5.36], ["Co", -5.26, -16.05, 5.32]]}, "notes_on_the_results": {"doubts": ["In r²SCAN, PBEsol and LDA a higher range of η moves the value by over 20%."]}, "run_times": ["relaxations with the learned potential PET-MAD, and not DFT, 5 runs (55 to 219 atoms): 41 to 54 s each on 4 vCPUs (AMD EPYC).", "PBEsol test for moments, in VASP, 4 runs (207 to 219 atoms): 1,726 to 2,248 s each on 32 vCPUs (AMD EPYC).", "PBEsol relaxation, in VASP, 6 runs (207 to 219 atoms): 724 to 3,230 s each on 32 vCPUs (AMD EPYC, Intel Xeon).", "r²SCAN single point with optical matrix elements, in VASP, 6 runs (207 to 219 atoms): 1,661 to 5,935 s each on 32 vCPUs (AMD EPYC, Intel Xeon).", "PBEsol single point with optical matrix elements, in VASP, 6 runs (207 to 219 atoms): 1,045 to 2,033 s each on 32 vCPUs (AMD EPYC, Intel Xeon).", "LDA single point with optical matrix elements, in VASP, 6 runs (207 to 219 atoms): 1,240 to 2,743 s each on 32 vCPUs (AMD EPYC, Intel Xeon)."]}